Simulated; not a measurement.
{"formula": "YS", "space_group": "Fm-3m", "property": "relaxed structure and ground state", "method": {"name": "SCAN", "program": "VASP 6.6.1", "in_general": "The crystal is relaxed with density functional theory in VASP, a plane-wave PAW code, using SCAN, a meta-GGA functional, with spin. DFT starts from a learned potential's guess (PET-MAD or PET-OMat) where that lies near the starting structure, and from the starting structure too where the guess goes far. A few collinear magnetic orders are tried wherever a moment survives, and the relaxation keeps the starting symmetry unless such an order lowers it. All this is at 0 K, for perfectly ordered crystals, without zero-point energy, spin–orbit coupling, a Hubbard U or long-range dispersion forces. VASP gives the energies, forces and stresses, and our own optimiser moves the atoms and the cell, with the stress corrected for the finite cutoff."}, "values": {"volume_Å3_per_atom": 21.07, "density_g_per_cm3": 4.77, "formation_energy_eV_per_atom": -2.263, "band_gap_eV": 0.0, "magnetic_order": "none"}, "structure": {"cell": {"a": 5.524}, "sites": [["Y", "4a", 0, 0, 0], ["S", "4b", 0.5, 0.5, 0.5]], "relaxed_in": "SCAN", "starting_structure": "a measured one from the Crystallography Open Database", "before_relaxation": {"space_group": "Fm-3m", "cell": {"a": 5.487}, "sites": [["Y", "4a", 0, 0, 0], ["S", "4b", 0.5, 0.5, 0.5]]}}, "measured": ["Measured at an unlisted temperature: a = 5.487 Å (High Temperature Science 2, 398, 1970; COD 1539528). The relaxed volume is 2.0% larger."], "notes_on_the_results": {"notes": ["Relaxed YS: space group Fm-3m, 2 atoms in the primitive cell, 21.07 Å³ per atom, 4.77 g/cm³", "Neighbours: Y has 6 S at 2.76 Å [YS₆ octahedron]. S has 6 Y at 2.76 Å. The shortest Y–Y distance is 3.91 Å.", "Formation energy: −2.263 eV per atom, from hcp Y (space group P6_3/mmc, ferromagnetic in SCAN, unlike the real metal) and orthorhombic S₈ (space group Fddd).", "Magnetism: no moments. No lower state came from starting with parallel spins. The first, coarse run had moments, which died in the relaxation.", "Band gap (SCAN): none, so it is a metal. The density of states at the Fermi level, averaged over about 0.1 eV, is 0.45 per eV per atom."]}, "run_times": {"this_calculation": ["VASP, SCAN single point, 3 runs (2 atoms, light settings): from 27 s (5×5×5 k-mesh, spin-polarised) to 56 s (1,024 k-points, spin-polarised) on 4 vCPUs, summing to 1.9 min.", "The learned potential PET-OMat, finite-difference Hessian to precondition DFT's relaxation, 3 runs (2 atoms): 8 to 10 s each on 4 vCPUs (Intel Xeon), summing to 27 s.", "VASP, SCAN relaxation, 3 runs (2 atoms, 3 steps): from 1.9 min (14×14×14 k-mesh) to 3.5 min (10×10×10 k-mesh, spin-polarised) on 4 vCPUs, summing to 7.7 min.", "VASP, SCAN single point with band energies (2 atoms, 1,024 k-points, bands at 108 k-points): 56 s on 4 vCPUs (Intel Xeon).", "Together these used 44 vCPU-minutes."]}}